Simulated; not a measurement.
{"series": "Permittivity and gap: perovskite BaZrO₃ with 1 Sc for Zr in 8 formula units, made neutral, in the lowest arrangement found, stress-free", "what_changes": "what makes it neutral", "about": "These values are gathered from the members' own records, and the series may have further members that aren't given here. A pair of members is compared in the methods that have both. The methods disagree on it if two put it in opposite orders, each by more than any stated margin, and it's otherwise too close to tell if one is within that margin. Signs are counted likewise. A percentage is null where the mean size is within the margin. Agreement between methods doesn't show that they're right.", "quantities": [{"quantity": "1000 over the mean static permittivity", "methods_and_checks": ["DFT in VASP at 0 K, in small ordered cells, from structures that the learned potential PET-MAD proposed. Each functional has its own relaxations. A ferroelectric cell's permittivity is that of one frozen domain. So a dopant or strain that makes it more polar can lower it here, and yet raise it at room temperature, by bringing the Curie point nearer. No such permittivity has a check against measurements. Of the checks against measurements that bear on such cells, r²SCAN+rVV10 passed 2 and missed 1, as the members' records say. It missed the check of changes with doping and alloying. A doped cell is one arrangement in one shape of cell, either of which can decide the sign of a change."], "members": [{"member": "1 F for O", "note": "By formal charges, its ions' shifts give a polarisation in µC/cm² of 1.9 in r²SCAN+rVV10, 2 in PBEsol and 2 in the LDA. Its own record lists a doubt.", "r²SCAN+rVV10": 23.0, "PBEsol": 20.4, "LDA": 23.2}, {"member": "1 Nb for Zr", "note": "As the cell repeats, its added Nb and Sc atoms form endless rows of sites under 4 Å apart. Its own record lists a doubt.", "r²SCAN+rVV10": 16.0, "PBEsol": 14.0, "LDA": 17.3}, {"member": "1 Ta for Zr", "note": "As the cell repeats, its added Ta and Sc atoms form endless rows of sites under 4 Å apart. Its own record lists a doubt.", "r²SCAN+rVV10": 19.4, "PBEsol": 16.6, "LDA": 19.2}, {"member": "1 interstitial H", "r²SCAN+rVV10": 23.6, "PBEsol": 20.6, "LDA": 23.0}], "agreement": {"margin": 0.4, "all methods": {"on_each_member's_sign": {"agree": 4, "disagree": 0}, "on_each_pair's_order": {"agree": 5, "disagree": 0, "too_close_to_tell": 1}}, "PBEsol against r²SCAN+rVV10": {"on_each_member's_sign": {"agree": 4, "disagree": 0}, "on_each_pair's_order": {"agree": 5, "disagree": 0, "too_close_to_tell": 1}, "mean_difference": -2.6, "mean_absolute_difference_as_percent_of_the_mean_size": 12.7, "mean_absolute_difference_in_changes_between_members_as_percent_of_their_mean_size": 12.1}, "LDA against r²SCAN+rVV10": {"on_each_member's_sign": {"agree": 4, "disagree": 0}, "on_each_pair's_order": {"agree": 5, "disagree": 0, "too_close_to_tell": 1}, "mean_difference": 0.175, "mean_absolute_difference_as_percent_of_the_mean_size": 2.8, "mean_absolute_difference_in_changes_between_members_as_percent_of_their_mean_size": 23.1}}}, {"quantity": "the permittivity between fields of ±1 MV/cm along the most polarisable axis", "methods_and_checks": ["DFT in VASP at 0 K, in small ordered cells, from structures that the learned potential PET-MAD proposed. Each functional has its own relaxations. For such cells it has no check against measurements. A doped cell is one arrangement in one shape of cell, either of which can decide the sign of a change."], "members": [{"member": "1 F for O", "note": "Its own record lists a doubt.", "r²SCAN+rVV10": 44.9, "PBEsol": 52.4, "LDA": 45.6}, {"member": "1 Nb for Zr", "note": "As the cell repeats, its added Nb and Sc atoms form endless rows of sites under 4 Å apart. Its own record lists a doubt.", "r²SCAN+rVV10": 64.7, "PBEsol": 73.9, "LDA": 60.5}, {"member": "1 Ta for Zr", "note": "As the cell repeats, its added Ta and Sc atoms form endless rows of sites under 4 Å apart. Its own record lists a doubt.", "r²SCAN+rVV10": 53.0, "PBEsol": 62.3, "LDA": 54.5}, {"member": "1 interstitial H", "r²SCAN+rVV10": 45.2, "PBEsol": 53.4, "LDA": 46.6}], "agreement": {"margin": 1.8, "all methods": {"on_each_member's_sign": {"agree": 4, "disagree": 0}, "on_each_pair's_order": {"agree": 5, "disagree": 0, "too_close_to_tell": 1}}, "PBEsol against r²SCAN+rVV10": {"on_each_member's_sign": {"agree": 4, "disagree": 0}, "on_each_pair's_order": {"agree": 5, "disagree": 0, "too_close_to_tell": 1}, "mean_difference": 8.55, "mean_absolute_difference_as_percent_of_the_mean_size": 16.5, "mean_absolute_difference_in_changes_between_members_as_percent_of_their_mean_size": 9.5}, "LDA against r²SCAN+rVV10": {"on_each_member's_sign": {"agree": 4, "disagree": 0}, "on_each_pair's_order": {"agree": 5, "disagree": 0, "too_close_to_tell": 1}, "mean_difference": -0.15, "mean_absolute_difference_as_percent_of_the_mean_size": 3.8, "mean_absolute_difference_in_changes_between_members_as_percent_of_their_mean_size": 26.5}}}, {"quantity": "the gap, in eV", "methods_and_checks": ["DFT in VASP at 0 K, in small ordered cells, from structures that the learned potential PET-MAD proposed. Each functional has its own relaxations, but for the hybrids and any G₀W₀, which are on the r²SCAN+rVV10 structures. Of the checks against measurements that bear on such cells, HSE06 passed 1 and missed none, as the members' records say. A doped cell is one arrangement in one shape of cell, either of which can decide the sign of a change."], "members": [{"member": "1 F for O", "note": "Its own record lists a doubt.", "r²SCAN+rVV10": 3.66, "PBEsol": 3.17, "LDA": 3.21, "HSE06": 4.68, "dielectric-dependent hybrid": 5.04}, {"member": "1 Nb for Zr", "note": "As the cell repeats, its added Nb and Sc atoms form endless rows of sites under 4 Å apart. Its own record lists a doubt.", "r²SCAN+rVV10": 3.0, "PBEsol": 2.58, "LDA": 2.6, "HSE06": 4.0, "dielectric-dependent hybrid": 4.3}, {"member": "1 Ta for Zr", "note": "As the cell repeats, its added Ta and Sc atoms form endless rows of sites under 4 Å apart. Its own record lists a doubt.", "r²SCAN+rVV10": 3.31, "PBEsol": 2.84, "LDA": 2.85, "HSE06": 4.31, "dielectric-dependent hybrid": 4.63}, {"member": "1 interstitial H", "r²SCAN+rVV10": 3.66, "PBEsol": 3.18, "LDA": 3.22, "HSE06": 4.68, "dielectric-dependent hybrid": 5.02}], "agreement": {"margin": 0.02, "all methods": {"on_each_member's_sign": {"agree": 4, "disagree": 0}, "on_each_pair's_order": {"agree": 5, "disagree": 0, "too_close_to_tell": 1}}, "PBEsol against r²SCAN+rVV10": {"on_each_member's_sign": {"agree": 4, "disagree": 0}, "on_each_pair's_order": {"agree": 5, "disagree": 0, "too_close_to_tell": 1}, "mean_difference": -0.465, "mean_absolute_difference_as_percent_of_the_mean_size": 13.6, "mean_absolute_difference_in_changes_between_members_as_percent_of_their_mean_size": 9.4}, "LDA against r²SCAN+rVV10": {"on_each_member's_sign": {"agree": 4, "disagree": 0}, "on_each_pair's_order": {"agree": 5, "disagree": 0, "too_close_to_tell": 1}, "mean_difference": -0.438, "mean_absolute_difference_as_percent_of_the_mean_size": 12.8, "mean_absolute_difference_in_changes_between_members_as_percent_of_their_mean_size": 8.2}, "HSE06 against r²SCAN+rVV10": {"on_each_member's_sign": {"agree": 4, "disagree": 0}, "on_each_pair's_order": {"agree": 5, "disagree": 0, "too_close_to_tell": 1}, "mean_difference": 1.01, "mean_absolute_difference_as_percent_of_the_mean_size": 29.6, "mean_absolute_difference_in_changes_between_members_as_percent_of_their_mean_size": 3.4}, "dielectric-dependent hybrid against r²SCAN+rVV10": {"on_each_member's_sign": {"agree": 4, "disagree": 0}, "on_each_pair's_order": {"agree": 5, "disagree": 0, "too_close_to_tell": 1}, "mean_difference": 1.34, "mean_absolute_difference_as_percent_of_the_mean_size": 39.3, "mean_absolute_difference_in_changes_between_members_as_percent_of_their_mean_size": 12.0}}}]}